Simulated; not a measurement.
{"formula": "ZnF2", "space_group": "P4_2/mnm", "property": "the elastic constants, and the bulk, shear and Young's moduli", "method": {"name": "small strains, starting from the crystal as relaxed in BEEF-vdW", "program": "VASP 6.6.1", "run_in": "BEEF-vdW", "as_run": ["VASP strained the relaxed crystal, in BEEF-vdW."], "in_general": "The cell is strained slightly along each independent direction, its atoms are relaxed, and the elastic constants are read from the stresses, in the ground state's own method and magnetic order. The moduli are Hill's means for a dense polycrystal at 0 K. They say how a perfect crystal gives at first, and nothing of when it yields or breaks. Our DFT code, VASP or ABINIT gives the forces and stresses, and our own scripts fit the constants to them. Outside our DFT code they also relax the atoms, and they correct VASP's stress for its cutoff."}, "notes": ["VASP strained the relaxed crystal, in BEEF-vdW."], "structure": {"cell": {"a": 4.832, "c": 3.197}, "sites": [["Zn", "2a", 0, 0, 0], ["F", "4f", 0.3042, 0.3042, 0]], "relaxed_in": "BEEF-vdW", "starting_structure": "a measured one from the Crystallography Open Database"}, "values": {"bulk_modulus_in_GPa": 89, "shear_modulus_in_GPa": 33, "Young's_modulus_in_GPa": 88}, "notes_on_the_results": {"notes": ["Elastic constants in GPa (atoms relaxed under strains of about 1%, x along a and y in the plane of a and b): C₁₁ = 104, C₁₂ = 72.9, C₁₃ = 74.5, C₃₃ = 168, C₄₄ = 31.5, C₆₆ = 69.1.", "A polycrystal, by Hill's mean: bulk modulus 88.7 GPa, shear modulus 32.8 GPa, Young's modulus 87.6 GPa, Poisson's ratio 0.34."]}, "run_times": {"this_calculation": ["The learned potential PET-OMat, finite-difference Hessian to precondition DFT's relaxation, 4 runs (6 atoms): 9 to 19 s each on 4 vCPUs, summing to 55 s.", "VASP, BEEF-vdW relaxation in a fixed cell for the elastic constants, 4 runs (6 atoms, 216 k-points): from 41 s (2 steps) to 1.8 min (3 steps) on 16 vCPUs, summing to 4.9 min.", "Together these used 82 vCPU-minutes."]}}